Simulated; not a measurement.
{"defect": "interstitial H", "place": "0.4 Å into the monolayer MoS₂ from interface 2, monolayer MoS₂ over amorphous HfO₂", "stack": "amorphous HfO₂ on monolayer MoS₂", "series": ["interstitial H in a stack of amorphous HfO₂ on monolayer MoS₂, by its depth at interface 2, monolayer MoS₂ over amorphous HfO₂"], "model": "The clean cell has 198 atoms and is 12.7 × 11.0 Å in the plane. It repeats 6 Å of monolayer MoS₂ and 13 Å of amorphous HfO₂, with no vacuum. The periodic stack alternates unstrained monolayer MoS₂ with amorphous HfO₂, whose outermost O atoms are 11 Å apart, across van der Waals gaps. One S atom has a weak bond of 2.9 Å to an exposed Hf. The oxide's faces have 2.9 hydroxyl groups per nm². The oxide was melted and quenched alone, between flat walls, on the learned potential NEP89, and then annealed on the learned potential PET-MAD, while a restraint kept the film from polarising along the normal. This one was chosen from 8 that r²SCAN+rVV10 relaxed, by their energies, gaps, built-in fields and odd coordinations. r²SCAN+rVV10 aged it by keeping whichever of 252 local disturbances lowered it without ordering the glass further, and relaxed its atoms and its period. It is one model of many possible local structures.", "method": "Plane-wave PAW DFT in our DFT code, with waves that fade out about a cutoff of 510 eV and end at 561, the one k-point (¼, ¼, ¼) and 0.01 eV of Gaussian smearing. The meta-GGA r²SCAN and the screened hybrid HSE06 each relaxed all the atoms, at a fixed lattice. In this stack r²SCAN has rVV10 and HSE06 has D3(BJ), and the others have no dispersion. In the model that corrects for periodic images, the sheet has its bulk crystal's permittivities over one layer's spacing, and a further 0.6 Å of vacuum, with smoothed edges, parts it from the insulator on each side. That width was fitted to the far atoms' potentials in 58 charged states of such stacks with glasses, and in five with h-BN. The learned potential PET-MAD, which knows no charge, relaxed 72 starts near this site and proposed 32 forms. Rough neutral single points, and then the relaxed states' orbitals, suggested which charges could be stable with the Fermi level between about -0.9 and 3.7 eV on HSE06's scale below. No charge past ±4 was tried, nor past ±2 in a cell that differs from the clean one only by an O atom or an added H. r²SCAN relaxed the likeliest forms, and some that were built by rule, with the charge +1, 0 or −1. In each charge that it held, it also relaxed any new form among the lowest two that another learned potential found from those forms and 32 or more distortions. That search had two rounds, whose starts and forms are counted together, repeats included. The second had more and other distortions, and handed up to twice as many forms to r²SCAN. HSE06 relaxed the lowest of them and further starts, with the charge +1, 0 or −1. Each charge's lowest state was then solved again, in every functional, with a free spin and a search for lower electronic states. A charge counts only if it stays at the defect. Its periodic images are removed by this study's own solution of Komsa and Pasquarello's model, with a Gaussian charge and a fitted dipole between layers of calculated permittivity, lined up at the far atoms. As a check, HSE06 relaxed each state again in a cell of twice the area, without that search. A layer's band edges are calculated apart, in the same functional on a k-mesh, and lined up by the potential at its inner atoms. They are the bulk material's, and lack a thin layer's confinement, though a monolayer's are those of the lone sheet. A crystal's have r²SCAN's shift from spin–orbit coupling, which nothing else has, and a glass's lie in the tails of its bands. No energy has vibrations or temperature.", "known_errors": "Against 10 measured levels of dangling bonds at Si and SiC under SiO₂, HSE06 was 0.58 eV off on average (28% of the gap). That failed our check, as it did no better between like cases than predicting no change. On Si its +1/0 levels were on average 0.31 eV too low (28%), and its 0/−1 levels 0.13 eV too high (12%). On SiC those of a C adatom over a second-layer C, which may not be the measured centre, were 2.01 eV too high (62%). Against 46 measured levels of main-group defects in bulk crystals, placed in the middle of such stacks' channels, HSE06 gave a value for 43, and was 0.13 eV off on average (7% of the gap). That missed our marks, but beat predicting no change between like cases. Against 24 measured levels of transition metals placed likewise, HSE06 was 0.18 eV off on average (13% of the gap). That passed our check. Against 9 measured levels in insulators, which are less surely assigned, HSE06 gave a value for 7, and was 0.54 eV off on average (8% of the insulator's calculated gap), mostly too low. That missed our marks, but beat predicting no change between like cases. Against 36 measured valence offsets at insulators, HSE06 was 0.73 eV off on average (36% of their size), mostly too low. That missed our marks, but beat predicting no change between like cases. HSE06's isotropic hyperfine couplings were a median of 22% from 9 measured ones. That missed our marks, but beat predicting no change between like cases. A 4×4 k-mesh moved r²SCAN's formation energies of seven defects by up to 0.03 eV (about 1%) in a stack on Si that is 12 Å wide, and a Si vacancy's by 0.18 eV (about 5%) in one of 11 Å. The search for forms had one round unless the method says two, and it can miss a lower one, above all in a glass. After one round, a harder search put some charge over 0.1 eV lower in r²SCAN in 18 of 70 random defects, by 0.55 eV on average (19% of those formation energies) and up to 1.3. After two, a third round did so in 8 of 50 others, by 0.47 eV on average (23% of those formation energies) and up to 1.0. A state with fewer than two unpaired electrons had our DFT code's light search for lower electronic states, and its standard one lowered none of 180 such states. In 139 defects, VASP's r²SCAN levels on the same structures differed by 0.02 eV on average (0.8% of the first layer's HSE06 gap).", "notes": ["In charge +1 the atoms ended in different forms in HSE06 and r²SCAN, so part of their difference is one of structure.", "At a level outside the gap of monolayer MoS₂, one of the two charges would in time give its carrier to those bands. It stays at the defect here, since this thin cell's gap is wider or its own atoms hold it."], "conventions": "Edges, levels and orbitals count from each functional's own valence edge of monolayer MoS₂, where that layer comes nearest to the defect. A formation energy has the Fermi level there, and exchanges atoms with H₂ molecules. Atoms keep their numbers in the clean stack. The near atoms' places count from the defect's centre, with z across the layers. Each is at its periodic image nearest that, so a bond may cross the cell's edge. An IAO charge is an atom's charge in our DFT code's intrinsic atomic orbitals. A distortion leaves out any shift of the whole sheet against the film.", "band_edges_eV": {"HSE06": {"monolayer MoS₂": {"valence": 0.0, "conduction": 2.12}, "amorphous HfO₂": {"valence": -0.91, "conduction": 4.64}}, "HISS": {"monolayer MoS₂": {"valence": 0.0, "conduction": 2.14}, "amorphous HfO₂": {"valence": -1.33, "conduction": 5.02}}, "TASK": {"monolayer MoS₂": {"valence": 0.0, "conduction": 1.76}, "amorphous HfO₂": {"valence": -0.42, "conduction": 4.9}}, "r²SCAN": {"monolayer MoS₂": {"valence": 0.0, "conduction": 1.73}, "amorphous HfO₂": {"valence": -0.51, "conduction": 3.91}}}, "lowest held charges as the Fermi level rises through the gap of monolayer MoS₂": {"HSE06": ["+1"], "HISS": ["+1"], "TASK": ["+1"], "r²SCAN": ["+1"]}, "charge_transition_levels": [{"charges": "+1/0", "eV": {"HSE06": 4.26, "HISS": 4.4, "TASK": 4.02, "r²SCAN": 3.75}, "against monolayer MoS₂": {"over the conduction edge": ["HSE06", "HISS", "TASK", "r²SCAN"]}, "in_HSE06": {"both_charges_can_be_the_lowest": false, "note": "The two charges differ in their bonds, so the distortion and any relaxation energy include that rebonding, which may have a barrier.", "from the edges of monolayer MoS₂, eV": {"over_valence": 4.26, "under_conduction": -2.14}, "from the edges of amorphous HfO₂, eV": {"over_valence": 5.18, "under_conduction": 0.38}, "at the fixed atoms of charge 0": {"vertical_level_eV": 0.86, "relaxation_energy_eV": 3.4}, "eV in a cell of twice the area": 4.31}}, {"charges": "+1/−1", "eV": {"HSE06": 3.01, "HISS": 3.22, "TASK": 2.81, "r²SCAN": 2.52}, "against monolayer MoS₂": {"over the conduction edge": ["HSE06", "HISS", "TASK", "r²SCAN"]}, "in_HSE06": {"both_charges_can_be_the_lowest": true, "note": "The two charges differ in their bonds, so the distortion and any relaxation energy include that rebonding, which may have a barrier.", "from the edges of monolayer MoS₂, eV": {"over_valence": 3.01, "under_conduction": -0.89}, "from the edges of amorphous HfO₂, eV": {"over_valence": 3.92, "under_conduction": 1.63}, "eV in a cell of twice the area": 3.05}}, {"charges": "0/−1", "eV": {"HSE06": 1.76, "HISS": 2.05, "TASK": 1.61, "r²SCAN": 1.28}, "against monolayer MoS₂": {"in the gap": ["HSE06", "HISS", "TASK", "r²SCAN"]}, "in_HSE06": {"both_charges_can_be_the_lowest": false, "note": "The two charges differ in their bonds, so the distortion and any relaxation energy include that rebonding, which may have a barrier.", "from the edges of monolayer MoS₂, eV": {"over_valence": 1.76, "under_conduction": 0.36}, "from the edges of amorphous HfO₂, eV": {"over_valence": 2.67, "under_conduction": 2.88}, "at the fixed atoms of charge 0": {"vertical_level_eV": 2.12, "relaxation_energy_eV": 0.36}, "at the fixed atoms of charge −1": {"vertical_level_eV": 0.46, "relaxation_energy_eV": 1.3}, "eV in a cell of twice the area": 1.8}}], "U = E(q+1) + E(q−1) − 2E(q), in eV, by q": {"0": {"HSE06": -2.51, "HISS": -2.35, "TASK": -2.41, "r²SCAN": -2.47}}, "charge_states": [{"charge": "+1", "formation_energy_eV": {"HSE06": -2.87, "HISS": -2.99, "r²SCAN": -2.28}, "in_HSE06": {"net_spin_moment_mu_B": 0, "atoms": [{"atom": "H199", "bonds_angstrom": {"O136": 0.961}, "iao_charge": 0.36}, {"atom": "Hf49", "bonds_angstrom": {"O131": 2.027, "O152": 2.058, "O115": 2.093, "O96": 2.103, "O109": 2.18, "O134": 2.192}, "iao_charge": 1.58, "iao_charge_in_the_clean_stack": 1.61}, {"atom": "O189", "bonds_angstrom": {"H196": 0.957, "Hf81": 2.141, "Hf82": 2.17}, "bond_angles_degrees": [97.3, 121.2, 125.2], "iao_charge": -0.79, "iao_charge_in_the_clean_stack": -0.79}, {"atom": "Hf82", "bonds_angstrom": {"O146": 2.003, "O103": 2.009, "O142": 2.065, "O131": 2.119, "O189": 2.17, "O125": 2.198}, "iao_charge": 1.53, "iao_charge_in_the_clean_stack": 1.57}, {"atom": "O136", "bonds_angstrom": {"H199": 0.961, "Hf76": 2.093, "Hf81": 2.26}, "bond_angles_degrees": [108.1, 121.6, 130.2], "iao_charge": -0.77, "iao_charge_in_the_clean_stack": -0.84}], "new_bonds_angstrom": {"O136–H199": 0.96}, "broken_bonds_angstrom": {"Hf49–O189": 3.4, "Hf82–O136": 3.15}, "largest_move_of_a_host_atom_angstrom": {"within 5 Å": 0.7, "beyond": 0.19}, "included_correction_for_periodic_images_eV": 0.04, "near_atoms_angstrom": {"S3": [-0.1, 0.95, 1.19], "S28": [1.49, -1.78, 1.17], "S16": [-1.68, -1.78, 1.17], "O149": [-0.7, 1.76, -2.02], "Mo6": [1.48, 0.04, 2.72], "Mo1": [-1.68, 0.03, 2.73], "O146": [-1.87, -0.36, -2.59], "Hf66": [0.04, 0.25, -3.3], "O154": [2.1, 0.08, -2.68], "S8": [3.06, 0.95, 1.18], "S31": [-3.27, 0.96, 1.22], "H199": [-2.01, -2.91, -0.87], "O135": [0.47, -1.77, -3.36], "Mo26": [-0.09, -2.72, 2.69], "Mo9": [-0.1, 2.78, 2.74], "S5": [-1.68, 3.69, 1.19], "O136": [-1.88, -3.4, -1.68], "O125": [-4.18, 0.94, -1.85], "Hf76": [-0.14, -3.77, -2.79], "Hf82": [-3.75, -1.05, -2.66], "O109": [4.41, -1.99, -1.88], "O189": [-4.26, -2.77, -1.44], "O103": [-3.77, 0.21, -4.22], "H196": [-5.07, -2.79, -0.93], "O142": [-3.69, -2.64, -3.98], "Hf81": [-3.63, -4.28, -2.81], "O115": [4.48, -1.02, -4.32], "O131": [-5.86, -0.96, -2.67], "O152": [4.05, -3.59, -3.68], "Hf49": [5.77, -2.46, -3.52], "O96": [-5.95, -4.32, -3.39], "O134": [5.98, -3.09, -5.61]}}, "change of HSE06's formation energy in a cell of twice the area, eV": -0.04, "higher_forms_without_the_electronic_search": {"HSE06": [{"eV_higher": 0.03, "net_spin_moment_mu_B": 0, "new_bonds_angstrom": {"O149–H199": 0.96}, "broken_bonds_angstrom": {"Hf68–O149": 3.36}}], "r²SCAN": [{"eV_higher": 0.14, "net_spin_moment_mu_B": 0, "new_bonds_angstrom": {"O146–H199": 0.97}}, {"eV_higher": 0.25, "net_spin_moment_mu_B": 0, "new_bonds_angstrom": {"O125–H199": 0.97}}]}}, {"charge": "0", "formation_energy_eV": {"HSE06": 1.4, "HISS": 1.41, "r²SCAN": 1.47}, "in_HSE06": {"net_spin_moment_mu_B": 1, "atoms": [{"atom": "H199", "bonds_angstrom": {"S3": 1.374}, "iao_charge": 0.09}, {"atom": "Mo9", "bonds_angstrom": {"S2": 2.363, "S4": 2.365, "S10": 2.376, "S11": 2.394, "S5": 2.4, "S3": 2.691}, "iao_charge": 0.41, "iao_charge_in_the_clean_stack": 0.41}], "new_bonds_angstrom": {"S3–H199": 1.37}, "largest_move_of_a_host_atom_angstrom": {"within 5 Å": 0.2, "beyond": 0.16}, "hirshfeld_spins": {"Mo9": 0.66, "S3": 0.12}, "hyperfine_couplings_MHz": [{"atom": "H199", "isotope": "H-1", "isotropic": 207.2, "principal_values": [205.8, 206.9, 208.9]}, {"atom": "S3", "isotope": "S-33", "isotropic": 154.2, "principal_values": [141.0, 154.9, 166.8]}, {"atom": "Mo9", "isotope": "Mo-95", "isotropic": 42.9, "principal_values": [7.9, 38.3, 82.7]}, {"atom": "Mo1", "isotope": "Mo-95", "isotropic": 7.3, "principal_values": [3.6, 8.0, 10.3]}], "localised_orbitals": [{"eV": 0.74, "spin": "up", "filling": 1.0, "share_on_the_near_atoms": 0.71, "largest_shares": {"Mo9": 0.36, "S3": 0.11, "H199": 0.08}}], "included_correction_for_periodic_images_eV": 0.0, "near_atoms_angstrom": {"H199": [0.0, 0.0, 0.0], "S3": [0.03, 0.93, 1.01], "S16": [-1.55, -1.72, 1.11], "S28": [1.64, -1.72, 1.13], "O149": [-0.65, 1.75, -1.98], "Mo1": [-1.56, 0.1, 2.66], "Mo6": [1.62, 0.11, 2.66], "O146": [-1.83, -0.32, -2.58], "Hf66": [0.06, 0.26, -3.3], "O154": [2.11, 0.08, -2.69], "S31": [-3.15, 1.07, 1.17], "S8": [3.2, 1.06, 1.14], "Mo26": [0.04, -2.63, 2.67], "O135": [0.42, -1.77, -3.37], "Mo9": [0.03, 2.94, 2.8], "S5": [-1.54, 3.79, 1.19], "O136": [-2.26, -2.97, -2.07], "S11": [1.6, 3.79, 1.21], "S2": [0.02, 1.02, 4.19], "S4": [-1.58, 3.84, 4.28], "S10": [1.66, 3.81, 4.29]}}, "change of HSE06's formation energy in a cell of twice the area, eV": 0.0, "higher_forms_without_the_electronic_search": {"r²SCAN": [{"eV_higher": 0.1, "net_spin_moment_mu_B": 1, "new_bonds_angstrom": {"S47–H199": 1.41}}]}}, {"charge": "−1", "formation_energy_eV": {"HSE06": 3.15, "HISS": 3.46, "r²SCAN": 2.75}, "in_HSE06": {"net_spin_moment_mu_B": 0, "atoms": [{"atom": "H199", "bonds_angstrom": {"Hf82": 1.926}, "iao_charge": -0.36}], "new_bonds_angstrom": {"Hf82–H199": 1.93}, "largest_move_of_a_host_atom_angstrom": {"within 5 Å": 0.44, "beyond": 0.38}, "localised_orbitals": [{"eV": 0.59, "spin": "both", "filling": 1.0, "share_on_the_near_atoms": 0.64, "largest_shares": {"H199": 0.38, "Mo45": 0.06, "Hf82": 0.06}}], "included_correction_for_periodic_images_eV": 0.05, "near_atoms_angstrom": {"S3": [-0.16, 0.76, 1.15], "S28": [1.43, -1.97, 1.14], "O149": [-0.59, 1.88, -1.98], "S16": [-1.74, -1.96, 1.12], "Mo6": [1.42, -0.15, 2.69], "O146": [-1.76, -0.21, -2.54], "Mo1": [-1.74, -0.15, 2.68], "Hf66": [0.12, 0.36, -3.27], "S8": [3.01, 0.76, 1.14], "O154": [2.17, 0.17, -2.69], "S31": [-3.33, 0.77, 1.16], "Mo9": [-0.16, 2.59, 2.69], "O135": [0.48, -1.68, -3.35], "H199": [-3.67, -1.03, -0.62], "Mo26": [-0.16, -2.89, 2.67], "S5": [-1.74, 3.51, 1.14], "O136": [-2.24, -2.95, -2.06], "Hf82": [-3.53, -1.21, -2.54]}}, "change of HSE06's formation energy in a cell of twice the area, eV": 0.04, "higher_forms_without_the_electronic_search": {"r²SCAN": [{"eV_higher": 0.2, "net_spin_moment_mu_B": 0, "new_bonds_angstrom": {"S31–H199": 1.43}}, {"eV_higher": 0.24, "net_spin_moment_mu_B": 0, "new_bonds_angstrom": {"S16–H199": 1.42}}, {"eV_higher": 0.28, "net_spin_moment_mu_B": 0, "new_bonds_angstrom": {"S28–H199": 1.42}}, {"eV_higher": 0.32, "net_spin_moment_mu_B": 0, "new_bonds_angstrom": {"S3–H199": 1.4}}, {"eV_higher": 0.6, "net_spin_moment_mu_B": 0, "new_bonds_angstrom": {"Hf66–H199": 1.94}}]}}], "agreement_of_the_functionals": {"formation_energies_of_one_sign": "3 of 3"}, "run_times": ["r²SCAN relaxation in our DFT code, 37 runs (198 to 199 atoms): 98 to 1,002 s each on 16 vCPUs (AMD EPYC, AMD EPYC 9755, Intel Xeon, Intel Xeon 6975P-C).", "search of the defect's forms with the learned potential PET-MAD, 2 runs (199 atoms): 206 to 304 s each on 16 vCPUs (Intel Xeon).", "r²SCAN single point with a search for lower states in our DFT code, 5 runs (198 to 199 atoms): 346 to 1,381 s each on 16 vCPUs (AMD EPYC, AMD EPYC 9755, Intel Xeon, Intel Xeon Platinum 8375C).", "r²SCAN rough single points on the proposed forms in our DFT code, 5 runs (199 atoms): 134 to 349 s each on 16 vCPUs (AMD EPYC, Intel Xeon).", "relaxations with a learned potential, and not DFT, 6 runs (199 atoms): 7 to 18 s each on one shared H100.", "HSE06 relaxation in our DFT code, 5 runs (198 to 199 atoms): 648 to 1,485 s each on 16 vCPUs (AMD EPYC, Intel Xeon).", "HSE06 single point with a search for lower states in our DFT code (198 atoms): 58 s on one H200.", "HSE06 single point with a search for lower states in our DFT code, 6 runs (199 atoms): 1,155 to 3,001 s each on 32 vCPUs (AMD EPYC, Intel Xeon).", "HISS single point with a search for lower states in our DFT code, 3 runs (199 atoms): 1,555 to 2,110 s each on 32 vCPUs (AMD EPYC, Intel Xeon).", "HISS single point with a search for lower states in our DFT code (198 atoms): 92 s on one H100.", "TASK single point with a search for lower states in our DFT code, 4 runs (198 to 199 atoms): 451 to 712 s each on 16 vCPUs (AMD EPYC).", "HSE06 relaxation in our DFT code (396 atoms): 50 s on one H200.", "HSE06 relaxation in our DFT code, 3 runs (397 atoms): 67 to 127 s each on one H100."]}